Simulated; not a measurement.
{"formula": "Np(SO4)2", "space_group": "C2/m", "property": "orbital make-up of the electronic states", "method": {"name": "r²SCAN+U (U = 1 eV on Np), with Löwdin's projections of the states", "program": "dft", "known_error": "We haven't tested it with a U on an f shell, and without a U another choice of orbitals often changes a share by 10 to 60% of itself, and typically moves a centre by 0.1 eV, or by 0.3 for an early metal's d and 0.7 for a metal's p."}, "notes": ["The DFT code projects the states on free atoms' orbitals, made orthogonal by Löwdin's method, and our own script averages over energy, so counts and shares are approximate.", "A shell's centre is the mean energy of the middle 80% of its filled states, over all its element's atoms, and its marks are the means around their 10% and 90% points. Its count includes its share of the bonds, so a formally empty shell has one too.", "What a shell has below the lowest energy that is counted, as in the 2s bands of N, O and F, is left out, so its count can be short.", "Energies are from the valence-band top, and states are counted down to −12 eV. A shell may have gaps between its marks, so its centre is a mean and needn't be a level. Weight in a distant band can pull a mark far out, and the centre too.", "The U lowers the filled states of the shell that it acts on and raises the empty ones, so these figures depend on its size.", "In reality the 5f states of Np are much changed by spin–orbit coupling and by correlation, which are left out, so their figures are only a rough guide.", "The shares of the highest filled and the lowest empty state are means over any states that are degenerate with them. Those within 0.3 eV can differ, since a flatter band nearby can outweigh that state.", "The rest of the states lies in shells that aren't named, such as most elements' outer s, or in no orbital, as between the atoms. Most metals' empty p shells aren't projected on, so their neighbours' counts and shares take in part of that weight.", "The d shell of Np is wide enough to take in part of the neighbours' states, so its weight in the filled states can be too high.", "The remaining notes are on the crystal's structure and ground state.", "The ground state's moments on neptunium are the spins alone, without the orbital moments that spin–orbit coupling brings. The real moments on neptunium, and their order, may be quite different, or they may vanish.", "r²SCAN+U can choose the wrong magnetic order, or give one to a crystal that really has none."], "caution": "The crystal's structure or ground state is in some doubt; see the notes after the results.", "values": {"filled_shells": {"Np 6d": {"electrons_per_atom": 1.3, "centre_eV": -4.51, "lower_mark_eV": -8.2, "upper_mark_eV": -1.2}, "Np 5f": {"electrons_per_atom": 3.7, "centre_eV": -0.89, "lower_mark_eV": -3.0, "upper_mark_eV": -0.3}, "S 3p": {"electrons_per_atom": 1.2, "centre_eV": -6.29, "lower_mark_eV": -6.9, "upper_mark_eV": -4.3}, "O 2p": {"electrons_per_atom": 4.8, "centre_eV": -2.96, "lower_mark_eV": -6.8, "upper_mark_eV": -0.6}}, "shares_within_0.3_eV_of_the_valence_band_top_percent": {"O 2p": 67, "Np 5f": 31, "the rest": 1}, "shares_within_0.3_eV_of_the_conduction_band_bottom_percent": {"Np 5f": 93, "O 2p": 6, "the rest": 1}, "shares_of_the_highest_filled_state_percent": {"O 2p": 53, "Np 5f": 45, "the rest": 1}, "shares_of_the_lowest_empty_state_percent": {"Np 5f": 95, "O 2p": 3, "the rest": 1}, "other_spins_edge_below_the_valence_band_top_eV": 0.23, "other_spins_edge_above_the_conduction_band_bottom_eV": 1.09, "top_and_bottom_have_opposite_spins": false}, "structure": {"cell": {"a": 9.559, "b": 5.155, "c": 5.611, "beta": 110.03}, "sites": [["Np", "2a", 0, 0, 0], ["S", "4i", 0.2023, 0, 0.6919], ["O", "4i", 0.1612, 0, 0.4124], ["O", "4i", 0.3646, 0, 0.8072], ["O", "8j", 0.1327, 0.2249, 0.7755]], "relaxed_in": "r²SCAN+U (U = 1 eV on Np)", "starting_structure": "a calculated one from the Open Quantum Materials Database"}, "ground_state": {"method": "r²SCAN+U", "program": "dft", "energy_above_hull_meV_per_atom": 0, "magnetic_order": "ferromagnetic", "kind_of_order_is_decided_in_this_method": false}, "notes_on_the_results": {"notes": ["The remaining notes are on the crystal's structure and ground state.", "The magnetic order is undecided, since the lowest states are too close to rank with confidence.", "The gap depends on the order: in r²SCAN+U and on the same k-points, another state, with opposed spins and no net moment, has a gap that is 0.22 eV wider.", "The electrons with a U may settle in several states, and this is the lowest that a search found in this cell."]}, "run_times": {"this_property": ["r²SCAN+U single point with density of states (11 atoms, 180 k-points, 1,859-point k-mesh for the density of states, spin-polarised): 76 s on 16 vCPUs (Intel Xeon)."]}}